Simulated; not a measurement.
{"material": "amorphous Dy₀.₇Hf₀.₃O₁.₂N₀.₃ on GaN", "family": "amorphous insulators on GaN and silicon carbide", "design": {"channel": "GaN", "host": "Dy", "guest": "Hf", "share": 0.3, "nitrogen": 0.2}, "what": "one cell of amorphous Dy₀.₇Hf₀.₃O₁.₂N₀.₃", "formula": "Dy28Hf12N12O48", "method": "Quenched from the melt with the learned potential PET-MAD, which also gave the vibrations, and relaxed with its cell in r²SCAN (our DFT code). The gap with vibrations is from one snapshot, so its difference from the gap at rest is noisy. A gap is at Γ. It passes over one filled level for every 20 anions, and up to as many empty ones that are spread over fewer than ten atoms. The optical permittivity is from r²SCAN in VASP.", "check_against_measurements": {"summary": "Barriers for holes were compared with 18 photoemission values from three groups, mostly of simple oxides on GaN. A change of insulator within one group's values was 0.63 eV off, against 1.03 eV for predicting no change, but among the metal oxides alone it was hardly better than predicting no change. Barriers for electrons failed the same check (1.6 eV off, no better than no change), and oxynitrides, the interface's own dipole and the other properties are unchecked.", "properties": {"barrier for holes": {"bar": "missed, with an error in a change of 0.63 eV, where 0.5 was allowed and predicting no change gives 1.03", "least_change_taken_as_resolved": "0.65 eV"}}, "failed": {"barrier for electrons": "an error in a change of 1.63 eV, against a bar of 0.50 and 1.60 for predicting no change"}}, "known_limit": "Against 12 measured cases on GaN and SiC, ten of this method's conduction edges were within about 0.8 eV, as often high as low. MgO's was about 3 eV too low, and that of an oxide of Al and Ti 1.5 eV too high. So a change in the barrier for electrons between insulators was no better than predicting none. Where our DFT code holds a lanthanide's 4f shell in the core, it uses pslibrary's PAW files with an added f projector. That projector was set by agreement with VASP, so a repeat in VASP isn't wholly independent.", "caveats": ["The learned potential treated Dy as Y. DFT has Dy with its 4f shell in the core, so the edges leave out any 4f levels.", "By our own rule, a cell is partly crystallised if its cations' strongest Bragg peak is over half a perfect crystal's. Glassy ones have 0.15 to 0.4 of it, and some lie between.", "The hybrid's gaps of these glasses can miss those of real films by about 2 eV either way. Silica's is 9.9 eV against a measured 8.9 (Afanas'ev and Stesmans, 2000), and MgO's barriers on GaN are 2.3 eV for holes and 0.1 for electrons, against a measured 1.2 and 2.8 (Supardan and colleagues, 2019)."], "quench_ps": 13.8, "partly_crystallised": false, "density_g_cm3": 8.415, "optical_permittivity_zz": 4.37, "gap_ev": {"r2scan": 3.166, "hse06": 3.964, "dielectric_dependent_pbe0": 4.528, "dielectric_dependent_pbe0_with_vibrations": 4.355}, "cations": {"Dy": {"anions_around": 6.071, "median_bond_angstrom": 2.301}, "Hf": {"anions_around": 5.583, "median_bond_angstrom": 2.112}}, "largest_force_left_ev_angstrom": 0.034, "structure_from_learned_potential": {"lattice_angstrom": [[11.48, 0.0, 0.0], [0.0, 11.48, 0.0], [0.0, 0.0, 11.48]], "sites_fractional": [["Dy", 0.2709, 0.4808, 0.3724], ["Dy", 0.0389, 0.8699, 0.7055], ["Dy", 0.0876, 0.5633, 0.6707], ["Hf", 0.9814, 0.7122, 0.4468], ["Dy", 0.3664, 0.9205, 0.996], ["O", 0.4376, 0.4942, 0.2771], ["N", 0.6871, 0.0032, 0.6823], ["Dy", 0.5427, 0.4355, 0.1272], ["O", 0.0259, 0.7047, 0.8161], ["O", 0.7013, 0.238, 0.8419], ["O", 0.4238, 0.0411, 0.8484], ["N", 0.7912, 0.8064, 0.1001], ["O", 0.0169, 0.2288, 0.05], ["Dy", 0.5378, 0.3711, 0.412], ["O", 0.2111, 0.0193, 0.957], ["O", 0.2179, 0.931, 0.7121], ["O", 0.4658, 0.715, 0.7138], ["O", 0.914, 0.459, 0.2186], ["Hf", 0.4563, 0.5758, 0.6144], ["N", 0.7398, 0.0348, 0.438], ["Hf", 0.771, 0.3553, 0.2284], ["O", 0.5198, 0.8041, 0.9478], ["Dy", 0.8603, 0.7601, 0.9222], ["N", 0.5572, 0.0215, 0.075], ["Dy", 0.3095, 0.826, 0.5719], ["O", 0.2109, 0.5253, 0.8113], ["Dy", 0.7615, 0.6413, 0.6298], ["Dy", 0.2926, 0.3481, 0.6323], ["O", 0.6892, 0.5302, 0.2312], ["O", 0.4594, 0.3096, 0.0086], ["O", 0.8448, 0.2454, 0.6367], ["O", 0.6771, 0.7823, 0.533], ["O", 0.6004, 0.54, 0.518], ["Hf", 0.6187, 0.8506, 0.1052], ["N", 0.4789, 0.0585, 0.3755], ["Dy", 0.8086, 0.4297, 0.9137], ["Dy", 0.5886, 0.6322, 0.8752], ["Hf", 0.1257, 0.6253, 0.9408], ["O", 0.981, 0.4517, 0.8451], ["O", 0.1759, 0.4699, 0.0327], ["Dy", 0.0412, 0.1923, 0.6135], ["O", 0.817, 0.1879, 0.2596], ["O", 0.7155, 0.7525, 0.7904], ["O", 0.7818, 0.3737, 0.4103], ["O", 0.0151, 0.8669, 0.3756], ["Dy", 0.3611, 0.4285, 0.8957], ["Dy", 0.5464, 0.162, 0.9439], ["Dy", 0.645, 0.3406, 0.6913], ["O", 0.9158, 0.9395, 0.869], ["O", 0.2231, 0.6094, 0.2293], ["Dy", 0.9742, 0.423, 0.4343], ["O", 0.295, 0.5493, 0.5588], ["N", 0.0622, 0.1465, 0.8066], ["Dy", 0.1574, 0.9244, 0.2651], ["N", 0.3568, 0.3219, 0.4547], ["O", 0.1022, 0.3829, 0.5894], ["O", 0.125, 0.7367, 0.5798], ["O", 0.4469, 0.7509, 0.4368], ["O", 0.2335, 0.1571, 0.6132], ["Dy", 0.5499, 0.8886, 0.7573], ["Dy", 0.0288, 0.1968, 0.2408], ["Hf", 0.447, 0.8856, 0.3237], ["N", 0.9924, 0.6366, 0.0701], ["O", 0.899, 0.7827, 0.598], ["O", 0.1219, 0.3731, 0.2853], ["O", 0.2815, 0.9235, 0.4147], ["Dy", 0.8477, 0.9004, 0.2691], ["Hf", 0.0839, 0.5188, 0.1823], ["Dy", 0.098, 0.3215, 0.9064], ["Hf", 0.2424, 0.0904, 0.7897], ["O", 0.4613, 0.5551, 0.9987], ["N", 0.6321, 0.8939, 0.2782], ["O", 0.0674, 0.5782, 0.3745], ["O", 0.1842, 0.1067, 0.2884], ["N", 0.6167, 0.2327, 0.5334], ["O", 0.5989, 0.2933, 0.2529], ["O", 0.9238, 0.5618, 0.5604], ["O", 0.7129, 0.5038, 0.7646], ["O", 0.3337, 0.8678, 0.183], ["Dy", 0.8301, 0.1006, 0.7716], ["Dy", 0.6229, 0.0953, 0.2508], ["Dy", 0.0294, 0.0464, 0.9856], ["Hf", 0.5743, 0.0617, 0.5295], ["N", 0.8382, 0.7074, 0.3305], ["O", 0.9342, 0.0166, 0.623], ["O", 0.9747, 0.2226, 0.433], ["O", 0.9986, 0.9996, 0.1719], ["N", 0.4647, 0.4389, 0.7243], ["O", 0.7193, 0.3555, 0.0627], ["Dy", 0.3054, 0.1322, 0.4282], ["Dy", 0.3627, 0.6646, 0.1278], ["O", 0.2495, 0.7367, 0.9847], ["Dy", 0.6282, 0.6859, 0.3632], ["Hf", 0.7872, 0.9191, 0.5642], ["Hf", 0.796, 0.2058, 0.469], ["Hf", 0.8279, 0.6326, 0.1645], ["O", 0.5262, 0.7235, 0.1932], ["O", 0.452, 0.959, 0.6103], ["O", 0.2747, 0.2699, 0.8244], ["O", 0.7463, 0.5959, 0.9893]]}, "structure_after_r2scan": {"lattice_angstrom": [[11.49, 0.004, 0.207], [0.004, 11.377, -0.058], [0.207, -0.058, 11.519]], "sites_fractional": [["Dy", 0.2725, 0.4838, 0.3774], ["Dy", 0.0352, 0.873, 0.7046], ["Dy", 0.0976, 0.5713, 0.6593], ["Hf", 0.9806, 0.7171, 0.445], ["Dy", 0.3374, 0.891, 0.9759], ["O", 0.4399, 0.4963, 0.2783], ["N", 0.6842, 0.0078, 0.6835], ["Dy", 0.547, 0.4293, 0.129], ["O", 0.0307, 0.7024, 0.8121], ["O", 0.6957, 0.2423, 0.8427], ["O", 0.4193, 0.026, 0.8535], ["N", 0.7974, 0.8048, 0.0985], ["O", 0.0172, 0.23, 0.0525], ["Dy", 0.5395, 0.3747, 0.4168], ["O", 0.1947, 0.0103, 0.953], ["O", 0.217, 0.9249, 0.7146], ["O", 0.4744, 0.7078, 0.7238], ["O", 0.9223, 0.4559, 0.2295], ["Hf", 0.4526, 0.5728, 0.622], ["N", 0.7409, 0.0319, 0.4355], ["Hf", 0.7745, 0.3615, 0.2338], ["O", 0.5169, 0.8016, 0.9555], ["Dy", 0.8596, 0.7555, 0.9154], ["N", 0.6096, 0.0332, 0.0646], ["Dy", 0.3071, 0.8303, 0.5625], ["O", 0.2047, 0.5012, 0.8033], ["Dy", 0.758, 0.6421, 0.6269], ["Dy", 0.2858, 0.3481, 0.6422], ["O", 0.6915, 0.5336, 0.2335], ["O", 0.4601, 0.3037, 0.0132], ["O", 0.8415, 0.2466, 0.6375], ["O", 0.6741, 0.7865, 0.535], ["O", 0.5953, 0.5449, 0.5187], ["Hf", 0.6261, 0.8574, 0.0993], ["N", 0.4791, 0.0601, 0.3704], ["Dy", 0.8025, 0.4259, 0.9103], ["Dy", 0.5886, 0.6318, 0.8755], ["Hf", 0.1163, 0.6085, 0.9352], ["O", 0.9812, 0.4618, 0.8715], ["O", 0.1823, 0.4631, 0.0327], ["Dy", 0.0386, 0.1919, 0.6111], ["O", 0.8199, 0.192, 0.2664], ["O", 0.7173, 0.7531, 0.7901], ["O", 0.7801, 0.3773, 0.4167], ["O", 0.013, 0.873, 0.3756], ["Dy", 0.3589, 0.4219, 0.9054], ["Dy", 0.543, 0.1537, 0.9387], ["Dy", 0.6433, 0.3384, 0.6911], ["O", 0.9118, 0.9376, 0.8646], ["O", 0.2278, 0.611, 0.2311], ["Dy", 0.9732, 0.4251, 0.4369], ["O", 0.2902, 0.5598, 0.5665], ["N", 0.0581, 0.1471, 0.806], ["Dy", 0.1575, 0.9299, 0.2622], ["N", 0.3576, 0.3283, 0.4626], ["O", 0.1009, 0.384, 0.5869], ["O", 0.1233, 0.7457, 0.5716], ["O", 0.4463, 0.7598, 0.4326], ["O", 0.2315, 0.1552, 0.6143], ["Dy", 0.5472, 0.8897, 0.7562], ["Dy", 0.0321, 0.2008, 0.2416], ["Hf", 0.4448, 0.8855, 0.312], ["N", 0.9978, 0.6318, 0.0745], ["O", 0.8963, 0.7844, 0.5981], ["O", 0.1304, 0.3739, 0.2877], ["O", 0.2794, 0.9275, 0.4085], ["Dy", 0.8479, 0.9039, 0.2694], ["Hf", 0.0912, 0.5181, 0.1863], ["Dy", 0.0965, 0.3201, 0.9073], ["Hf", 0.2358, 0.0873, 0.7897], ["O", 0.4665, 0.5473, 0.0014], ["N", 0.6332, 0.8967, 0.2724], ["O", 0.0711, 0.5802, 0.3772], ["O", 0.1874, 0.1115, 0.2875], ["N", 0.6151, 0.2304, 0.5313], ["O", 0.602, 0.2962, 0.2575], ["O", 0.9266, 0.565, 0.5638], ["O", 0.7109, 0.5038, 0.7615], ["O", 0.3306, 0.8717, 0.1684], ["Dy", 0.8245, 0.1011, 0.7743], ["Dy", 0.6336, 0.1002, 0.2472], ["Dy", 0.0162, 0.0465, 0.9869], ["Hf", 0.5711, 0.0588, 0.5218], ["N", 0.8396, 0.7107, 0.3305], ["O", 0.9327, 0.0191, 0.6223], ["O", 0.9757, 0.2234, 0.4338], ["O", 0.0004, 0.0046, 0.1748], ["N", 0.4611, 0.4348, 0.7273], ["O", 0.7287, 0.3581, 0.069], ["Dy", 0.306, 0.1387, 0.4252], ["Dy", 0.3675, 0.662, 0.1246], ["O", 0.2501, 0.7164, 0.9738], ["Dy", 0.6259, 0.6909, 0.3624], ["Hf", 0.7865, 0.9219, 0.5652], ["Hf", 0.796, 0.2058, 0.4682], ["Hf", 0.8323, 0.6353, 0.1638], ["O", 0.5183, 0.7349, 0.1991], ["O", 0.45, 0.9585, 0.6107], ["O", 0.279, 0.2602, 0.8304], ["O", 0.7459, 0.5953, 0.9865]]}, "run_times": ["r²SCAN and HSE06 on the channel's crystal in our DFT code (4 atoms): 11 s on 16 vCPUs (Intel Xeon).", "melt, quench and vibrations of the glass with PET-MAD, 6 runs (100 atoms): 1,062 to 2,662 s each on 4 vCPUs (AMD EPYC, Intel Xeon).", "r²SCAN relaxation of the glass in our DFT code, 6 runs (100 atoms): 320 to 620 s each on 16 vCPUs (Intel Xeon).", "levels of the glass in our DFT code, once with HSE06 and twice with dielectric-dependent PBE0, 6 runs (100 atoms): 466 to 800 s each on 16 vCPUs (Intel Xeon).", "melt and quench of the insulator on the channel with PET-MAD, 10 runs (284 atoms): 561 to 2,391 s each on 16 vCPUs (AMD EPYC, Intel Xeon).", "r²SCAN relaxation of the stack in our DFT code, 10 runs (374 atoms): 471 to 1,195 s each on 16 vCPUs (Intel Xeon)."]}